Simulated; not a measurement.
{"formula": "Sc6NiGa5", "space_group": "Cmmm", "property": "Bader charges", "method": {"name": "r²SCAN, with Bader's analysis of the density", "program": "our DFT code", "known_error": "In our tests on over 100 crystals, our DFT code's and VASP's mean charges of an element differed by 0.01 e in the median, and by about 0.3 e at most, in perchlorates, where our DFT code's match a calculation with all the electrons."}, "notes": ["Sites are numbered by element in the order of the structure's list, and are given only where an element's atoms differ by 0.05 e or more.", "A Bader charge is not an oxidation state: in a salt it's usually smaller, and in an alloy it also counts how the atoms share the space.", "Our own script averages the atoms' charges, and gives any maximum of the density on a bond between two like atoms of a non-metal or metalloid to those atoms.", "Electrons between the atoms, as in an electride, count as an atom's unless the density has a maximum there.", "The remaining notes are on the crystal's structure and ground state.", "r²SCAN can give a metal moments that are too large, or that the real one lacks, and can choose the wrong order."], "caution": "The crystal's structure or ground state is in some doubt; see the notes after the results.", "values": {"mean_charges_e": {"Sc": 1.41, "Ni": -1.39, "Ga": -1.42}, "charges_of_unlike_sites_e": {"Ga1": -1.46, "Ga2": -1.45, "Ga3": -1.36}, "mean_basin_volumes_Å3": {"Sc": 11.9, "Ni": 22.0, "Ga": 24.9}}, "structure": {"cell": {"a": 4.693, "b": 14.085, "c": 6.602}, "sites": [["Sc", "4k", 0, 0, 0.2459], ["Sc", "8n", 0, 0.3365, 0.2448], ["Ni", "2b", 0.5, 0, 0], ["Ga", "2c", 0.5, 0, 0.5], ["Ga", "4i", 0, 0.1636, 0], ["Ga", "4j", 0, 0.1692, 0.5]], "relaxed_in": "r²SCAN", "starting_structure": "a calculated one from the Alexandria database"}, "ground_state": {"method": "r²SCAN", "program": "our DFT code", "energy_above_hull_meV_per_atom": 62, "magnetic_order": "ferromagnetic", "kind_of_order_is_decided_in_this_method": false}, "notes_on_the_results": {"notes": ["The remaining notes are on the crystal's structure and ground state.", "The magnetic order is undecided, since the lowest states are too close to rank with confidence."]}, "run_times": {"this_property": ["Our DFT code, r²SCAN single point with Bader charges (12 atoms, 432 k-points, spin-polarised): 77 s on 16 vCPUs (AMD EPYC)."]}}